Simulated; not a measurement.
{"formula": "C17H18N2O", "space_group": "P-1", "property": "relaxed structure and formation energy", "method": {"name": "r²SCAN+rVV10", "program": "dft", "known_error": "On molecular and organic crystals with hydrogen in our tests, none with a Hubbard U, it put 14 formation energies 0.1 eV per atom below their measured enthalpies, and made volumes 5% too small, on average. Its competing phases and elements may have used any of our builds. Put on one zero, their energies agreed within 0.13 meV per atom in nine of ten, but about one magnetic run in fifty ended in another state."}, "notes": ["The hull is built from a list of measured and predicted phases of these elements, in the same method. Most of those were relaxed by a learned potential and then loosely by DFT, which in a few left the potential's cell as it was.", "The formation energy leaves out zero-point energy, which matters with so much hydrogen.", "The cohesive energy is relative to free atoms, and not to free molecules.", "An organic compound can lie far above the hull and still keep, since its bonds change only over high barriers.", "The groups are judged by their atoms' distances, and leave out bonds to metals.", "A label such as C1 counts that element's sites, in the structure's order.", "The formation energy is relative to graphite, H₂ molecules, O₂ molecules and N₂ molecules.", "Our list of phases has no other structure of this formula, so none was compared.", "In a crystal of molecules, the gap in r²SCAN+rVV10 was typically 35 to 45% narrower than by G₀W₀ in our tests."], "values": {"formation_energy_eV_per_atom": -0.083, "energy_above_hull_meV_per_atom": 165, "cohesive_energy_eV_per_atom": 4.97, "band_gap_eV": 2.19, "gap_is_direct": false, "least_direct_gap_eV": 2.23, "density_g_per_cm3": 1.31, "volume_Å3_per_atom": 8.92, "magnetic_order": "none", "covalent_groups_of_non_metals_per_formula_unit": {"C17H18N2O": 1}, "dimensions_of_bonding": 0, "is_polar": false, "nearest_neighbours_Å": {"C–H": 1.08, "C–O": 1.22, "C–N": 1.28, "C–C": 1.39}, "neighbours": {"C1 and C9": "3 C at 1.39 to 1.50 Å", "C2": "1 O at 1.22 Å and 2 C at 1.50 Å", "C3, C4, C6 and C7": "1 N at 1.28 to 1.40 Å and 2 C at 1.39 to 1.50 Å", "C5, C11, C14, C15, C16 and C17": "1 H at 1.08 to 1.09 Å and 2 C at 1.39 to 1.40 Å (C–C–C 118 to 122°)", "C8, C10, C12 and C13": "3 H at 1.09 to 1.10 Å and 1 C at 1.49 to 1.50 Å", "H1, H2, H3, H4, H5, H6, H7, H8, H9, H10, H11, H12, H13, H14, H15, H16, H17 and H18": "1 C at 1.08 to 1.10 Å", "O": "1 C at 1.22 Å", "N1 and N2": "2 C at 1.28 to 1.40 Å (118 to 123° apart)"}, "lowest_mixture_of_other_formulas": [{"formula": "C", "share_of_atoms": 0.382}, {"formula": "CH4", "space_group": "I-43m", "share_of_atoms": 0.329, "formation_energy_eV_per_atom": -0.258, "structure_is_from": "the Materials Project"}, {"formula": "NH3·H2O", "space_group": "Pbca", "share_of_atoms": 0.184, "formation_energy_eV_per_atom": -0.675}, {"formula": "NH3", "space_group": "P2_13", "share_of_atoms": 0.105, "formation_energy_eV_per_atom": -0.365, "structure_is_from": "the Materials Project"}], "energy_above_that_mixture_meV_per_atom": 165}, "structure": {"cell": {"a": 6.423, "b": 7.937, "c": 14.802, "alpha": 104.23, "beta": 94.86, "gamma": 109.53}, "sites": [["C", "2i", 0.0044, 0.3311, 0.1579], ["C", "2i", 0.0258, 0.29, 0.488], ["C", "2i", 0.0383, 1.0033, 0.2622], ["C", "2i", 0.0604, 0.1714, 0.1502], ["C", "2i", 0.1024, 0.454, 0.1075], ["C", "2i", 0.1099, 0.1323, 0.6951], ["C", "2i", 0.141, 0.2694, 0.5747], ["C", "2i", 0.1553, 0.6329, 0.7789], ["C", "2i", 0.2097, 0.1345, 0.0909], ["C", "2i", 0.2243, 0.8028, 0.5377], ["C", "2i", 0.2497, 0.4191, 0.0484], ["C", "2i", 0.2649, 0.9618, 0.0775], ["C", "2i", 0.2836, 0.0838, 0.3031], ["C", "2i", 0.3006, 0.26, 0.0402], ["C", "2i", 0.3399, 0.2253, 0.7324], ["C", "2i", 0.3715, 0.3651, 0.6059], ["C", "2i", 0.4717, 0.3425, 0.6867], ["H", "2i", 0.0588, 0.5766, 0.1137], ["H", "2i", 0.0808, 0.5976, 0.7042], ["H", "2i", 0.1259, 0.8463, 0.0863], ["H", "2i", 0.204, 0.5194, 0.7898], ["H", "2i", 0.2792, 0.9492, 0.539], ["H", "2i", 0.2806, 0.7886, 0.6059], ["H", "2i", 0.2992, 0.9187, 0.0063], ["H", "2i", 0.3087, 0.1288, 0.3802], ["H", "2i", 0.3065, 0.7582, 0.7927], ["H", "2i", 0.2988, 0.7351, 0.4832], ["H", "2i", 0.319, 0.5128, 0.007], ["H", "2i", 0.3708, 0.2008, 0.2772], ["H", "2i", 0.357, -0.0234, 0.2845], ["H", "2i", 0.3501, 0.5831, 0.2859], ["H", "2i", 0.4088, 0.2276, -0.0083], ["H", "2i", 0.4139, 0.9846, 0.1279], ["H", "2i", 0.4095, 0.2041, 0.796], ["H", "2i", 0.4686, 0.4557, 0.5682], ["O", "2i", 0.1363, 0.3814, 0.4413], ["N", "2i", 0.0125, 0.1562, 0.6184], ["N", "2i", 0.057, 0.9547, 0.8038]], "relaxed_in": "r²SCAN+rVV10", "before_relaxation": {"source": "a measured one from the Crystallography Open Database", "space_group": "P-1", "cell": {"a": 6.299, "b": 7.968, "c": 16.009, "alpha": 99.57, "beta": 96.4, "gamma": 108.31}, "sites": [["C", "2i", 0.0037, 0.3158, 0.1593], ["C", "2i", 0.0265, 0.2886, 0.4952], ["C", "2i", 0.0334, 0.996, 0.2611], ["C", "2i", 0.0553, 0.1561, 0.1499], ["C", "2i", 0.1034, 0.4428, 0.1133], ["C", "2i", 0.1126, 0.1402, 0.6962], ["C", "2i", 0.1418, 0.2731, 0.5795], ["C", "2i", 0.1539, 0.6517, 0.7811], ["C", "2i", 0.203, 0.1238, 0.0949], ["C", "2i", 0.2229, 0.805, 0.5306], ["C", "2i", 0.248, 0.4132, 0.059], ["C", "2i", 0.2582, 0.9517, 0.0834], ["C", "2i", 0.2751, 0.0919, 0.3037], ["C", "2i", 0.297, 0.2554, 0.0502], ["C", "2i", 0.3396, 0.2353, 0.7309], ["C", "2i", 0.3694, 0.3708, 0.6094], ["C", "2i", 0.4679, 0.3518, 0.6865], ["H", "2i", 0.072, 0.5502, 0.1193], ["H", "2i", 0.0827, 0.6352, 0.7227], ["H", "2i", 0.137, 0.8573, 0.0966], ["H", "2i", 0.1879, 0.5453, 0.7886], ["H", "2i", 0.2578, 0.9324, 0.5338], ["H", "2i", 0.2725, 0.7852, 0.5859], ["H", "2i", 0.276, 0.9174, 0.0249], ["H", "2i", 0.2806, 0.1426, 0.363], ["H", "2i", 0.292, 0.754, 0.794], ["H", "2i", 0.2994, 0.7579, 0.4889], ["H", "2i", 0.3128, 0.4997, 0.0283], ["H", "2i", 0.3439, 0.1871, 0.2753], ["H", "2i", 0.3561, 0.0078, 0.3003], ["H", "2i", 0.3799, 0.5829, 0.2914], ["H", "2i", 0.3953, 0.2366, 0.0133], ["H", "2i", 0.3968, 0.9706, 0.1212], ["H", "2i", 0.4038, 0.2206, 0.7832], ["H", "2i", 0.4536, 0.4474, 0.578], ["O", "2i", 0.1379, 0.3772, 0.4504], ["N", "2i", 0.0137, 0.1596, 0.6217], ["N", "2i", 0.0626, 0.9777, 0.8073]]}}, "measured": ["Measured at an unlisted temperature: a = 6.299 Å, b = 7.968 Å, c = 16.009 Å, α = 99.57°, β = 96.40° and γ = 108.31° (Su and Zhao, Acta Crystallographica E, 2012; COD 2233574). The relaxed volume is 8.5% smaller. In the measured cell, the relaxed fractional coordinates put every atom but H within 0.19 Å of its measured place, and every H within 0.39 Å. A measured place of H is often rough, above all where it was found with X-rays, which hardly see H and put it too near the atom that it is bonded to."], "notes_on_the_results": {"notes": ["DFT reaches this structure both by itself and after a learned potential has taken the relaxation's first steps. No distortion of lower symmetry was looked for, except any that an order of spins or orbitals brings, so the crystal may be unstable against one.", "Its volume ends 8% smaller and its cell's c ends 8% shorter than in the measured structure from which it began. The calculation leaves out thermal and zero-point expansion.", "The strongest bonds, judged by their lengths, form separate C₁₇H₁₈ON₂ groups, and the shortest contact between those is H–H at 2.18 Å. Between atoms other than H it is C–O at 3.10 Å.", "No moments survive from a start with parallel spins.", "The band gap is indirect, from a point near k = (0.17, 0.17, −0.58) to a point near k = (0.42, −0.22, 0.37). The least direct gap lies at the zone-boundary point k = (0.5, 0, −0.5). Here k is in the reciprocal axes of the conventional cell."]}, "run_times": {"relaxation_and_ground_state": ["The learned potential PET-MAD, first guess at the structure, which DFT may not use (76 atoms): 80 s on 4 vCPUs (AMD EPYC).", "r²SCAN+rVV10 single point, 2 runs (76 atoms, 18 k-points, spin-polarised): 29 s each on 16 vCPUs (Intel Xeon).", "r²SCAN+rVV10 relaxation, 5 runs (76 atoms): from 14 s (12 k-points, 2 steps) to 1.9 min (18 k-points, 15 steps) on 16 vCPUs (Intel Xeon), summing to 4.5 min.", "r²SCAN+rVV10 single point with band energies, 2 runs (76 atoms, 18 k-points): 23 s (bands at 45 k-points) and 45 s (bands at 72 k-points) on 16 vCPUs (Intel Xeon).", "Together these used 1.8 vCPU-hours."]}}